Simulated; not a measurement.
{"formula": "LaMg3Pd", "space_group": "P2_1/m", "property": "Bader charges", "method": {"name": "r²SCAN, with Bader's analysis of the density", "program": "our DFT code", "known_error": "In our tests on over 100 crystals, our DFT code's and VASP's mean charges of an element differed by 0.01 e in the median, and by about 0.3 e at most, in perchlorates, where our DFT code's match a calculation with all the electrons."}, "notes": ["Sites are numbered by element in the order of the structure's list, and are given only where an element's atoms differ by 0.05 e or more.", "A Bader charge is not an oxidation state: in a salt it's usually smaller, and in an alloy it also counts how the atoms share the space.", "Our own script averages the atoms' charges, and gives any maximum of the density on a bond between two like atoms of a non-metal or metalloid to those atoms.", "Electrons between the atoms, as in an electride, count as an atom's unless the density has a maximum there."], "structure": {"cell": {"a": 5.665, "b": 5.999, "c": 7.496, "beta": 110.47}, "sites": [["La", "2e", 0.0821, 0.25, 0.3794], ["Mg", "2e", 0.0421, 0.25, 0.8866], ["Mg", "4f", 0.48, 0.5051, 0.1989], ["Pd", "2e", 0.6625, 0.25, 0.5307]], "relaxed_in": "r²SCAN", "starting_structure": "a calculated one from the Alexandria database"}, "values": {"mean_charges_e": {"La": 1.21, "Mg": 0.59, "Pd": -2.98}, "charges_of_unlike_sites_e": {"Mg1": 0.29, "Mg2": 0.74}, "mean_basin_volumes_Å3": {"La": 26.0, "Mg": 17.5, "Pd": 40.9}}, "ground_state": {"method": "r²SCAN", "program": "our DFT code", "energy_above_hull_meV_per_atom": 47, "magnetic_order": "none"}, "run_times": {"this_property": ["Our DFT code, r²SCAN single point with Bader charges (10 atoms, 392 k-points): 17 s on 16 vCPUs (AMD EPYC)."]}}